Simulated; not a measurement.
{"formula": "Ba2CeNiO5", "space_group": "Cmc2_1", "property": "effective masses", "method": {"name": "r²SCAN+U without spin–orbit coupling or phonons, as the bare bands' conductivity masses, averaged over each edge's carriers at 300 K", "program": "The DFT code and BoltzTraP2 26.3.1"}, "notes": ["A carrier's mass is the harmonic mean over directions.", "The distance to the next band is the least at one k-point, among the states within 0.1 eV of the edge.", "The moments are held in their order, which a real crystal may have lost at 300 K. Another order, even of nearly the same energy, can halve or double a heavy mass.", "Values are capped at 50 mₑ. A heavier mass is only rough, and the interpolation's noise can make it far too light.", "These masses can depend strongly on the U, and with the same U two codes differed by a quarter in one of our tests. Real carriers in such a crystal may hop as small polarons, which are left out.", "The remaining notes are on the crystal's structure and ground state.", "In our tests on oxides of divalent Mn or Ni, the gap in r²SCAN with a U was mostly too narrow, by up to 1.8 eV.", "r²SCAN+U can choose the wrong magnetic order, or give one to a crystal that really has none."], "caution": "Some of these results are doubtful; see the notes after them.", "structure": {"cell": {"a": 3.648, "b": 14.733, "c": 11.193}, "sites": [["Ba", "4a", 0, 0.1016, 0], ["Ba", "4a", 0, 0.1281, 0.3587], ["Ce", "4a", 0, 0.1997, 0.6602], ["Ni", "4a", 0, 0.4549, 0.2428], ["O", "4a", 0, 0.0422, 0.6773], ["O", "4a", 0, 0.2913, 0.0352], ["O", "4a", 0, 0.3185, 0.2884], ["O", "4a", 0, 0.3428, 0.6783], ["O", "4a", 0, 0.5048, 0.4016]], "relaxed_in": "r²SCAN+U (U = 1 eV on Ce and 2.4 eV on Ni)", "starting_structure": "a calculated one from the Alexandria database"}, "values": {"electron_mass_mₑ": 33, "electron_masses_by_direction_mₑ": {"along a": 15, "along c": 42, "along b": "over 50"}, "electron_density_of_states_mass_mₑ": 17, "effective_density_of_conduction_states_at_300_K_per_cm3": 1.8e+21, "distance_to_the_next_conduction_band_of_its_spin_eV": 0.0, "hole_mass_mₑ": 4.5, "hole_masses_by_direction_mₑ": {"along a": 1.8, "along c": 9.8, "along b": "over 50"}, "hole_density_of_states_mass_mₑ": 6.5, "effective_density_of_valence_states_at_300_K_per_cm3": 4.2e+20, "distance_to_the_next_valence_band_of_its_spin_eV": 0.0}, "ground_state": {"method": "r²SCAN+U", "program": "dft", "energy_above_hull_meV_per_atom": 99, "magnetic_order": "antiferromagnetic"}, "notes_on_the_results": {"notes": ["Electrons: 15.3 mₑ along a, 42.0 along c and 860 along b, with a harmonic mean of 33.2. Their density-of-states mass, with all bands and valleys, is 17.1 mₑ. At the edge's own wavevector, the next band of its spin lies 0.04 eV higher. Among the states within 0.1 eV of the edge, that vertical distance falls to zero.", "Holes: 1.79 mₑ along a, 9.80 along c and 84 along b, with a harmonic mean of 4.46. Their density-of-states mass, with all bands and valleys, is 6.53 mₑ. At the edge's own wavevector, the next band of its spin lies 0.10 eV lower. Among the states within 0.1 eV of the edge, that vertical distance falls to zero.", "The gap of these bands, 1.73 eV, is well under HSE06's, 3.03, but HSE06 can overstate the gaps of such compounds, so either may be the nearer.", "The conduction band may be cerium's 4f, which r²SCAN misplaces.", "The magnetic cell is twice as large as the crystal's primitive cell. That folds the bands, so the next band can be the same one, brought from another wavevector."], "on_the_method": {"known_error": "We have no test on magnets or on bands as narrow as its electrons' and holes', whose masses depend strongly on the functional and the U, and whose real carriers often hop as small polarons."}}, "run_times": {"this_property": ["r²SCAN+U single point with band energies, 7 runs (36 atoms, 72 k-points, spin-polarised): from 3.7 min (bands at 32 k-points) to 17 min (bands at 160 k-points) on 16 vCPUs (Intel Xeon), summing to 85 min.", "BoltzTraP2, band interpolation and Boltzmann transport (36 atoms, 44 bands, 196 irreducible k-points): 9 s on 4 vCPUs (AMD EPYC).", "Together these used 23 vCPU-hours."]}}